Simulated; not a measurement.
{"formula": "KAu3TiSe4", "space_group": "P-43m", "property": "band gap", "method": {"name": "HSE06, without phonons or spin–orbit coupling, but for the values that name the coupling", "program": "dft", "known_error": "In our tests on 27 semiconductors to which it gave under 1 eV, HSE06 missed the measured gap by 0.2 eV on average."}, "notes": ["The change that spin–orbit coupling makes to the gap is from HSE06 made self-consistent with it.", "In our tests on 16 gaps under 4 eV, HSE06 with the coupling was 0.2 eV narrower than measured on average, and it can be 1 eV narrower in an ionic crystal."], "structure": {"cell": {"a": 6.26}, "sites": [["K", "1a", 0, 0, 0], ["Au", "3c", 0, 0.5, 0.5], ["Ti", "1b", 0.5, 0.5, 0.5], ["Se", "4e", 0.2769, 0.2769, 0.2769]], "relaxed_in": "r²SCAN+rVV10", "starting_structure": "a calculated one from the Open Quantum Materials Database"}, "values": {"band_gap_eV": 0.9, "gap_type": "indirect", "valence_top_at": "R", "conduction_bottom_at": "Γ", "least_direct_gap_eV": 1.67, "least_direct_gap_at": "Γ", "band_gap_with_spin_orbit_eV": 0.85, "least_direct_gap_with_spin_orbit_eV": 1.48}, "ground_state": {"method": "r²SCAN+rVV10", "program": "dft", "energy_above_hull_meV_per_atom": 150, "band_gap_eV": 0.24, "band_gap_with_spin_orbit_eV": 0.16, "magnetic_order": "none"}, "run_times": {"this_property": ["HSE06 single point with band energies, 2 runs (9 atoms, bands at 1 k-point): 13 s (3×3×3 k-mesh) and 18 s (54 k-points) on 16 vCPUs (Intel Xeon).", "HSE06 single point (9 atoms, 54 k-points): 18 s on 16 vCPUs (AMD EPYC).", "HSE06+SOC single point with band energies (9 atoms, 3×3×3 k-mesh, bands at 1 k-point): 70 s on 32 vCPUs (Intel Xeon).", "Together these used 50 vCPU-minutes."]}}